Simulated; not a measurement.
{"formula": "Ni2PdSe4", "space_group": "Fd-3m", "property": "magnetocrystalline anisotropy and orbital moments", "method": {"name": "r²SCAN with spin–orbit coupling, by second variation with a local stand-in for r²SCAN's exchange–correlation kernel in the spins' response", "program": "dft", "known_error": "We haven't tested its orbital moments against measurements."}, "notes": ["Orbital moments are means over a site's atoms, within atomic spheres, in second variation, and positive where parallel to the atom's spin.", "The finest k-mesh has 216 points, with 147 empty bands and a smearing of 0.1 eV."], "caution": "The crystal's structure or ground state is in some doubt; see the notes after the results.", "structure": {"origin_choice": 2, "cell": {"a": 10.153}, "sites": [["Ni", "16c", 0, 0, 0], ["Pd", "8b", 0.375, 0.375, 0.375], ["Se", "32e", 0.2361, 0.2361, 0.2361]], "relaxed_in": "r²SCAN", "starting_structure": "a calculated one from the Alexandria database"}, "values": {"anisotropy_constant_MJ_per_m3": null, "orbital_moments_μB": {"spins along a": {"Ni": 0.01, "Pd": 0.006}}}, "ground_state": {"method": "r²SCAN", "program": "dft", "energy_above_hull_meV_per_atom": 13, "magnetic_order": "ferromagnetic"}, "notes_on_the_results": {"notes": ["Spin–orbit coupling is added to the collinear state by second variation. In r²SCAN the spin moments within atomic spheres are Ni 0.18, Pd −0.04 μB.", "The crystal and its order are cubic, so to second order in the coupling no direction is favoured. The fourth-order constant that is left isn't calculated. In a metal it is usually some hundredths of a MJ/m³, but can be much more where an atom has a large orbital moment.", "The remaining notes are on the crystal's structure and ground state.", "DFT often gives a metal weak moments that the real one lacks, so this one's may not be real."]}, "run_times": {"this_property": ["r²SCAN single point with force-theorem magnetic anisotropy (14 atoms, 6×6×6 k-mesh, spin-polarised): 36 s on 16 vCPUs (AMD EPYC)."]}}